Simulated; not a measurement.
{"formula": "RbK2PuBr6", "space_group": "P2_1/c", "property": "band gap", "method": {"name": "HSE06, without phonons or spin–orbit coupling", "program": "dft", "known_error": "We have no test on such magnets, and in our tests on four magnetic dioxides of actinides HSE06 missed the measured gap by 0.3 eV on average."}, "notes": ["The least direct gap is taken within one spin.", "Spin–orbit coupling, which is left out, splits a partly filled f shell, and may change this gap markedly.", "Coordinates of k are in the reciprocal axes of the conventional cell.", "The remaining notes are on the crystal's structure and ground state.", "A partly filled 5f shell has several states in r²SCAN, and a calculation can end in one that is up to 0.1 eV per atom above the lowest, with another gap and another ranking of the magnetic orders.", "r²SCAN puts the filled 5f levels of plutonium too high and the empty ones too low, so the real gap may be much wider than r²SCAN's, as it was by 1.5 to 2 eV in our tests of three dioxides.", "r²SCAN+rVV10 can choose the wrong magnetic order, or give one to a crystal that really has none."], "caution": "The crystal's structure or ground state is in some doubt; see the notes after the results.", "structure": {"cell": {"a": 7.707, "b": 8.592, "c": 13.951, "beta": 127.44}, "sites": [["Rb", "2a", 0, 0, 0], ["K", "4e", 0.2765, 0.0914, 0.7384], ["Pu", "2d", 0.5, 0, 0.5], ["Br", "4e", 0.1072, 0.0774, 0.267], ["Br", "4e", 0.2517, 0.6653, 0.0568], ["Br", "4e", 0.4395, 0.2167, 0.0896]], "relaxed_in": "r²SCAN+rVV10", "starting_structure": "a calculated one from the Alexandria database"}, "values": {"band_gap_eV": 3.6, "gap_type": "indirect, but nearly direct", "valence_top_at": "Γ", "conduction_bottom_at": "zone-boundary point k = (0.5, 0, −1)", "least_direct_gap_eV": 3.62, "least_direct_gap_at": "Γ", "band_gap_with_spin_orbit_eV": null}, "ground_state": {"method": "r²SCAN+rVV10", "program": "dft", "energy_above_hull_meV_per_atom": 43, "band_gap_eV": 1.14, "band_gap_with_spin_orbit_eV": 0.96, "magnetic_order": "ferromagnetic", "kind_of_order_is_decided_in_this_method": false}, "notes_on_the_results": {"notes": ["Both edges belong to the majority spin.", "HSE06 with spin–orbit coupling isn't set up here for magnets. The change that the coupling makes in r²SCAN+rVV10 would leave a gap of 3.42 eV, but what it does to this partly filled shell there needn't hold in HSE06.", "The remaining notes are on the crystal's structure and ground state.", "The ground state's moments on plutonium are the spins alone, without the orbital moments that spin–orbit coupling brings. The real moments on plutonium, and their order, may be quite different, or they may vanish.", "The magnetic order is undecided, since the lowest states are too close to rank with confidence. The spins lie 7.7 Å or more apart and hardly couple, so they would be paramagnetic at all but the lowest temperatures."]}, "run_times": {"this_property": ["HSE06 single point with band energies, 2 runs (20 atoms, 12 k-points, bands at 7 k-points, spin-polarised): 9.2 to 12 min each on 32 vCPUs (Intel Xeon).", "PBEsol+U single point, 2 runs (20 atoms, 4 k-points, spin-polarised): 19 to 43 s each on 4 vCPUs (Intel Xeon).", "PBEsol+U search for the lowest filling of the orbitals (20 atoms, 4 k-points, spin-polarised, light settings): 2.5 min on 4 vCPUs (Intel Xeon).", "Together these used 12 vCPU-hours."]}}